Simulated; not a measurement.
{"formula": "Zr3CoNiCuAl3", "space_group": "P-6", "property": "plasma frequency and Fermi velocity", "method": {"name": "r²SCAN", "program": "The DFT code and BoltzTraP2 26.3.1", "known_error": "In our tests on 28 metals, its plasma frequencies missed the measured ones by 13% in the median and were mostly too high, most of all in the magnets Fe and FeSn, at 1.7 and 2.6 times the measured."}, "notes": ["BoltzTraP2 interpolated the bands from 1429 irreducible k-points. The sums over the Fermi surface are at 300 K, without spin–orbit coupling. The plasma frequency is Drude's, unscreened. All electrons are taken to have one mean free path λ, which isn't calculated. Correlations that make electrons heavier are left out.", "These are the figures of the magnetic order that is given, and can change much with that order."], "caution": "The crystal's structure or ground state is in some doubt; see the notes after the results.", "values": {"plasma_frequency_eV": 1.69, "rms_fermi_velocity_1e5_m_per_s": 2.67, "resistivity_times_mean_free_path_1e-16_ohm_m2": 50.2, "lowest_plasma_frequency_eV": 0.81, "highest_plasma_frequency_eV": 2.69, "resistivity_times_mean_free_path_along_best_axis_1e-16_ohm_m2": 20.8, "resistivity_times_mean_free_path_along_worst_axis_1e-16_ohm_m2": 171}, "structure": {"cell": {"a": 6.93, "c": 3.46}, "sites": [["Zr", "3j", 0.3189, 0.0662, 0], ["Co", "1b", 0, 0, 0.5], ["Ni", "1c", "1/3", "2/3", 0], ["Cu", "1f", "2/3", "1/3", 0.5], ["Al", "3k", 0.0834, 0.6623, 0.5]], "relaxed_in": "r²SCAN", "starting_structure": "a calculated one from the Open Quantum Materials Database"}, "ground_state": {"method": "r²SCAN", "program": "dft", "energy_above_hull_meV_per_atom": 0, "magnetic_order": "antiferromagnetic"}, "notes_on_the_results": {"notes": ["The plasma frequency is 0.81 eV in the ab plane and 2.69 along c, with a root mean square of 1.69. On their own k-mesh, these sums have 0.24 states per eV and atom at the Fermi level.", "The resistivity times λ is 171 × 10⁻¹⁶ Ω m² in the ab plane and 20.8 along c, with a harmonic mean of 50.2.", "The remaining notes are on the crystal's structure and ground state.", "DFT often gives a metal weak moments that the real one lacks, so this one's may not be real."]}, "run_times": {"this_property": ["r²SCAN single point with band energies, 11 runs (18 atoms, 512 k-points, spin-polarised): from 2.4 min (bands at 72 k-points) to 4.3 min (bands at 357 k-points) on 16 vCPUs (AMD EPYC), summing to 39 min.", "BoltzTraP2, band interpolation and Boltzmann transport, 4 runs (18 atoms): from 4 s (14 bands, 72 irreducible k-points) to 12 s (16 bands, 1,429 irreducible k-points) on 4 vCPUs (Intel Xeon), summing to 25 s.", "Together these used 10 vCPU-hours."]}}